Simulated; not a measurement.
{"formula": "K3TlCl4", "space_group": "I4/mmm", "property": "band gap", "method": {"name": "HSE06, without phonons or spin–orbit coupling, but for the values that name the coupling", "program": "dft", "known_error": "In our tests on ten halides of Tl or Pb, HSE06 without spin–orbit coupling missed the measured gap by 0.3 eV on average, either way."}, "notes": ["The change that spin–orbit coupling makes to the gap is from HSE06 made self-consistent with it.", "In our tests on five halides of Tl or Pb, HSE06's gap with the coupling was 0.4 to 1.0 eV narrower than the measured one.", "Coordinates of k are in the reciprocal axes of the conventional cell."], "values": {"band_gap_eV": 4.41, "gap_type": "indirect, but nearly direct", "valence_top_at": "zone-boundary point k = (0.5, 0.5, 0.5)", "conduction_bottom_at": "zone-boundary point k = (0.5, 0.5, 0)", "least_direct_gap_eV": 4.43, "least_direct_gap_at": "zone-boundary point k = (0.5, 0.5, 0)", "band_gap_with_spin_orbit_eV": 3.8, "gap_type_with_spin_orbit": "direct, or nearly so", "least_direct_gap_with_spin_orbit_eV": 3.8}, "structure": {"cell": {"a": 6.27, "c": 12.548}, "sites": [["K", "2a", 0, 0, 0], ["K", "4d", 0, 0.5, 0.25], ["Tl", "2b", 0, 0, 0.5], ["Cl", "4c", 0, 0.5, 0], ["Cl", "4e", 0, 0, 0.2455]], "relaxed_in": "r²SCAN+rVV10", "starting_structure": "a guess, made by putting other elements into another crystal's structure, and relaxing or resizing it with learned potentials"}, "ground_state": {"method": "r²SCAN+rVV10", "program": "dft", "energy_above_hull_meV_per_atom": 9, "band_gap_eV": 3.91, "band_gap_with_spin_orbit_eV": 3.28, "magnetic_order": "none"}, "notes_on_the_results": {"notes": ["At their nearest, the two edges' k-points lie 0.25 Å⁻¹ apart."]}, "run_times": {"this_property": ["HSE06 single point with band energies, 2 runs (8 atoms): 5 s (16 k-points, bands at 1 k-point) and 11 s (3×3×3 k-mesh, bands at 3 k-points) on 16 vCPUs.", "HSE06+SOC single point with band energies (8 atoms, 16 k-points, bands at 1 k-point): 15 s on 16 vCPUs (AMD EPYC).", "Together these used 8.3 vCPU-minutes."]}}